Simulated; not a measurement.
{"material": "amorphous SiO₂/largely crystalline HfO₂ with an oxide layer of 75% Li and 25% Ca", "family": "dipole layers between amorphous silica and largely crystalline hafnia", "design": {"dopant": "Li", "codopant": "Ca", "share": 25}, "added_cations_1e14_per_cm2": {"Ca": 1.81, "Li": 5.44}, "method": "Learned potentials made this structure. NEP89 quenched the two films, and PET-MAD relaxed them, and then, with every mass set to 25 u, melted the middle of the stack at 5000 K, held it at 3200 K for 4.5 ps, cooled it to 1400 K in 9 ps and then to 100 K, and relaxed it. r²SCAN at 500 eV (PAW, Γ point, dipole correction) then relaxed it for up to 12 steps, towards 0.12 eV/Å. Atoms tagged 0 stayed where the potentials put them, and those tagged 2 moved as one body. The undoped stacks' and crystalline oxides' values were calculated beforehand in the DFT code, with the same PAW files. A threshold shift is the vacuum step of a blank, which is the same stack with a layer of HfO₂, less this stack's.", "check_against_measurements": "This method missed its check: for six elements, differences between mean shifts were 0.32 V off, where 0.25 was allowed and predicting no change gives 0.44. That supports a large change's direction, and not its size. The other quantities are unchecked. No measured shift was compared for Ca. No measured shift was compared for Li.", "limits": "There is no silicon channel, gate metal or fixed charge, and the layer was put at the interface by hand. The potentials have no explicit long-range electrostatics. PET-MAD's energies favour large dipoles more than r²SCAN's do, so it probably exaggerates differences between layers. The slab's free faces can set its gap. The melt's height is fixed by an assumed volume for each oxide, which the added thickness mostly repeats.", "note": "This is one small glass. Its step scatters from glass to glass by 0.6 to 1.2 V, depending on the layer, so only the mean of many is a prediction. A state's shares are as the DFT code divides it among the atoms, and another division would give other shares.", "zero_of_the_shifts": "The blank only adds HfO₂ to HfO₂, which should shift nothing, yet its vacuum step lies 0.26 ± 0.05 V from that of the stack with no layer, for an unknown cause. So the zero of these shifts is unsure by about that much, and those from the blank were mostly more negative than the measured ones.", "threshold_shift_of_all_cells_V": {"mean": -0.872, "standard_error": 0.086, "cells": 127, "mean_from_the_stack_with_no_layer": -0.613}, "r2SCAN": {"vacuum_step_hafnia_less_silica_eV": -1.218, "slab_gap_eV": 3.536, "highest_filled_state_shares": {"Si": 0.05, "O": 0.93, "Hf": 0.0, "Ca": 0.0, "Li": 0.02}, "lowest_empty_state_shares": {"Si": 0.0, "O": 0.4, "Hf": 0.58, "Ca": 0.0, "Li": 0.01}, "threshold_shift_V": -0.255, "largest_force_left_eV_per_angstrom": 0.095, "dopants": {"Ca": {"effective_coordination_number": 5.08, "oxygen_bond_angstrom": 2.426, "share_of_its_oxygens_on_Si": 0.58, "share_of_its_oxygens_on_Hf": 0.67}, "Li": {"effective_coordination_number": 2.94, "oxygen_bond_angstrom": 1.943, "share_of_its_oxygens_on_Si": 0.33, "share_of_its_oxygens_on_Hf": 0.72}}, "Si_O_Si_bridges": 42, "oxygens_on_one_Si": 12, "O_O_bonds": 0}, "structure_from_the_learned_potentials": {"cell_angstrom": [10.5, 10.5, 27.0], "elements": "Si Si O O O O O Si O O Si O O O Si O O O Si O O Si Si O O O O Si O O O O Si O Si O Si O Si O O O O O Si O Si Si Si O O Si Si O O O O O O Si O O O O O Si O Si Si O Si O O O O Hf O Hf Hf Hf O O O O O O Hf Hf Hf O O O Hf Hf Hf O O O O O Hf O O O O Hf Hf O O Hf O Hf O O O Hf Hf O O O Hf Hf O O Hf O Hf Hf O Hf O Hf O O O O O O O O O O O O O Ca O Ca Li Li Li Li O O Li O Li", "tags": "0001110101000000110010010001101100011110110111111000000001011011000101102221221221121121121221121121222211112222121212121211112221221111111122221111111111111", "positions_angstrom": [[7.484, 8.54, 5.987], [7.099, 0.85, 5.976], [1.597, 6.34, 5.645], [2.586, 6.002, 14.561], [6.515, 2.265, 11.035], [5.113, 4.368, 11.715], [4.735, 9.194, 8.654], [2.749, 7.14, 10.638], [6.748, 2.186, 5.109], [1.161, 0.976, 10.695], [2.865, 2.581, 6.112], [6.34, 3.605, 7.22], [8.898, 7.745, 6.034], [1.711, 3.65, 5.675], [1.023, 4.974, 6.286], [5.766, 0.5, 6.875], [4.309, 2.277, 17.101], [7.721, 8.354, 10.272], [5.43, 6.338, 5.751], [4.28, 2.982, 5.472], [6.297, 10.451, 12.206], [6.027, 9.98, 8.126], [9.657, 0.68, 7.806], [7.807, 4.322, 12.102], [5.428, 6.012, 7.366], [2.886, 7.628, 7.602], [1.308, 4.886, 7.888], [4.842, 5.074, 10.286], [9.682, 5.485, 10.437], [9.919, 5.189, 6.095], [6.438, 0.284, 9.469], [3.024, 8.658, 14.031], [6.574, 5.019, 8.003], [10.076, 2.051, 8.6], [5.82, 3.424, 5.679], [1.568, 3.257, 9.84], [5.787, 0.807, 10.888], [4.324, 6.626, 10.464], [3.205, 7.109, 13.584], [6.456, 7.503, 5.321], [4.186, 0.896, 10.894], [9.817, 2.948, 11.122], [7.07, 8.876, 7.535], [2.432, 7.032, 12.186], [6.431, 3.449, 12.102], [6.308, 5.01, 9.581], [9.43, 4.437, 11.687], [9.763, 9.796, 13.219], [9.087, 9.118, 10.295], [3.097, 2.569, 7.712], [2.08, 8.963, 5.516], [1.762, 10.338, 6.346], [2.645, 7.499, 5.997], [8.332, 1.097, 6.996], [2.472, 10.2, 7.79], [7.482, 9.965, 5.175], [10.321, 6.966, 8.045], [1.632, 6.264, 9.906], [4.007, 6.961, 5.308], [0.05, 6.645, 9.669], [2.698, 8.652, 10.042], [2.395, 1.121, 5.591], [9.394, 10.072, 8.966], [3.755, 4.446, 9.287], [0.201, 0.15, 6.675], [9.241, 6.435, 6.924], [7.943, 5.784, 7.615], [0.331, 2.194, 10.095], [3.154, 8.936, 8.524], [9.301, 9.982, 11.701], [2.401, 3.859, 8.64], [5.884, 4.93, 5.023], [5.483, 4.318, 19.96], [5.485, 7.819, 19.954], [8.01, 0.825, 20.155], [0.288, 8.226, 17.808], [8.007, 7.823, 20.152], [4.226, 0.818, 21.538], [6.064, 0.857, 17.709], [9.476, 4.321, 21.55], [2.756, 7.816, 20.145], [1.185, 6.084, 18.211], [4.817, 6.756, 13.479], [0.236, 0.832, 19.956], [2.007, 4.258, 16.346], [7.722, 6.243, 14.788], [4.228, 4.317, 21.543], [4.7, 2.638, 15.025], [2.738, 0.888, 17.806], [5.516, 2.571, 21.918], [2.131, 0.38, 15.993], [0.232, 4.319, 19.967], [9.476, 7.822, 21.539], [4.0, 9.467, 15.528], [5.825, 6.641, 15.126], [3.077, 2.564, 21.972], [10.149, 2.44, 16.223], [10.048, 10.062, 17.139], [0.268, 9.573, 21.901], [7.062, 9.761, 18.33], [1.644, 9.569, 20.434], [0.234, 7.818, 19.956], [2.76, 0.822, 20.147], [3.077, 9.567, 21.959], [6.724, 2.681, 18.336], [0.463, 4.02, 17.441], [5.514, 4.441, 17.865], [6.623, 6.035, 18.208], [8.326, 6.077, 21.971], [9.48, 0.823, 21.541], [5.487, 0.829, 19.958], [1.64, 2.569, 20.446], [10.083, 4.724, 13.135], [5.516, 9.57, 21.905], [5.44, 4.645, 15.761], [6.892, 6.071, 20.443], [0.092, 0.634, 15.619], [8.008, 4.322, 20.164], [1.792, 9.588, 18.373], [3.078, 6.072, 21.969], [2.58, 6.146, 16.629], [6.895, 9.573, 20.442], [9.875, 5.06, 16.092], [9.06, 7.612, 16.994], [6.651, 0.093, 14.15], [1.083, 7.59, 16.129], [4.225, 7.816, 21.533], [1.64, 6.066, 20.446], [8.329, 9.572, 21.97], [9.596, 6.883, 15.255], [0.266, 6.074, 21.917], [6.892, 2.573, 20.448], [6.632, 1.268, 15.841], [8.734, 0.149, 14.276], [4.588, 0.585, 14.448], [5.998, 8.884, 14.99], [3.913, 5.559, 18.015], [9.768, 8.296, 13.828], [4.382, 10.185, 17.43], [1.564, 2.445, 18.332], [8.328, 2.571, 21.977], [5.516, 6.07, 21.91], [0.268, 2.568, 21.92], [2.756, 4.318, 20.161], [3.135, 2.822, 13.998], [8.558, 3.89, 14.626], [10.351, 8.067, 10.381], [2.574, 0.927, 12.574], [9.337, 0.55, 18.586], [6.078, 7.977, 10.645], [1.889, 4.235, 14.292], [4.807, 7.268, 18.3], [0.616, 0.115, 13.668], [6.289, 2.852, 13.631], [7.574, 7.86, 18.073], [4.262, 7.495, 16.299], [2.792, 1.1, 9.659]]}, "structure_after_r2SCAN": {"cell_angstrom": [10.5, 10.5, 27.0], "elements": "Si Si O O O O O Si O O Si O O O Si O O O Si O O Si Si O O O O Si O O O O Si O Si O Si O Si O O O O O Si O Si Si Si O O Si Si O O O O O O Si O O O O O Si O Si Si O Si O O O O Hf O Hf Hf Hf O O O O O O Hf Hf Hf O O O Hf Hf Hf O O O O O Hf O O O O Hf Hf O O Hf O Hf O O O Hf Hf O O O Hf Hf O O Hf O Hf Hf O Hf O Hf O O O O O O O O O O O O O Ca O Ca Li Li Li Li O O Li O Li", "tags": "0001110101000000110010010001101100011110110111111000000001011011000101102221221221121121121221121121222211112222121212121211112221221111111122221111111111111", "positions_angstrom": [[7.484, 8.54, 5.987], [7.099, 0.85, 5.976], [1.597, 6.34, 5.645], [2.471, 6.379, 14.445], [6.416, 2.439, 10.861], [5.087, 4.543, 11.708], [4.735, 9.194, 8.654], [2.658, 7.214, 10.593], [6.748, 2.186, 5.109], [1.127, 0.968, 10.636], [2.865, 2.581, 6.112], [6.34, 3.605, 7.22], [8.898, 7.745, 6.034], [1.711, 3.65, 5.675], [1.023, 4.974, 6.286], [5.766, 0.5, 6.875], [4.058, 2.723, 16.894], [7.603, 8.428, 10.253], [5.43, 6.338, 5.751], [4.28, 2.982, 5.472], [6.186, 10.668, 12.125], [6.027, 9.98, 8.126], [9.657, 0.68, 7.806], [7.79, 4.376, 12.054], [5.428, 6.012, 7.366], [2.886, 7.628, 7.602], [1.308, 4.886, 7.888], [4.791, 5.172, 10.248], [9.621, 5.498, 10.377], [9.919, 5.189, 6.095], [6.416, 0.362, 9.42], [2.831, 9.068, 13.844], [6.574, 5.019, 8.003], [10.076, 2.051, 8.6], [5.82, 3.424, 5.679], [1.568, 3.262, 9.846], [5.706, 0.96, 10.771], [4.228, 6.703, 10.423], [3.045, 7.503, 13.465], [6.456, 7.503, 5.321], [4.11, 1.034, 10.75], [9.804, 2.977, 11.1], [7.07, 8.876, 7.535], [2.253, 7.25, 12.112], [6.381, 3.566, 11.988], [6.269, 5.077, 9.572], [9.415, 4.469, 11.64], [9.592, 10.149, 13.054], [8.979, 9.172, 10.248], [3.097, 2.569, 7.712], [2.08, 8.963, 5.516], [1.762, 10.338, 6.346], [2.645, 7.499, 5.997], [8.332, 1.097, 6.996], [2.472, 10.2, 7.79], [7.482, 9.965, 5.175], [10.321, 6.966, 8.045], [1.556, 6.306, 9.895], [4.007, 6.961, 5.308], [-0.021, 6.693, 9.672], [2.625, 8.722, 10.01], [2.395, 1.121, 5.591], [9.356, 10.032, 8.889], [3.733, 4.481, 9.272], [0.201, 0.15, 6.675], [9.241, 6.435, 6.924], [7.943, 5.784, 7.615], [0.315, 2.209, 10.083], [3.154, 8.936, 8.524], [9.162, 10.214, 11.521], [2.393, 3.859, 8.636], [5.884, 4.93, 5.023], [5.19, 4.796, 19.747], [5.192, 8.297, 19.74], [7.717, 1.303, 19.941], [0.036, 8.682, 17.604], [7.714, 8.301, 19.938], [3.933, 1.297, 21.324], [5.793, 1.312, 17.542], [9.183, 4.799, 21.336], [2.463, 8.294, 19.931], [0.907, 6.542, 18.035], [4.662, 7.206, 13.314], [-0.058, 1.31, 19.743], [1.658, 4.713, 16.142], [7.493, 6.647, 14.559], [3.934, 4.795, 21.33], [4.495, 3.04, 14.84], [2.463, 1.354, 17.586], [5.223, 3.049, 21.704], [1.867, 0.83, 15.791], [-0.061, 4.797, 19.753], [9.183, 8.3, 21.325], [3.792, 9.855, 15.391], [5.63, 7.062, 14.978], [2.784, 3.043, 21.759], [9.863, 2.875, 16.03], [9.798, 10.521, 16.924], [-0.025, 10.052, 21.687], [6.799, 10.221, 18.133], [1.351, 10.048, 20.22], [-0.059, 8.296, 19.742], [2.467, 1.3, 19.934], [2.784, 10.045, 21.745], [6.464, 3.152, 18.137], [0.16, 4.473, 17.284], [5.269, 4.868, 17.643], [6.337, 6.506, 17.948], [8.033, 6.555, 21.758], [9.186, 1.301, 21.328], [5.194, 1.307, 19.745], [1.347, 3.047, 20.233], [10.073, 4.8, 13.07], [5.222, 10.048, 21.692], [5.261, 5.019, 15.54], [6.599, 6.549, 20.23], [-0.167, 1.078, 15.407], [7.714, 4.8, 19.95], [1.519, 10.052, 18.159], [2.784, 6.55, 21.756], [2.315, 6.559, 16.463], [6.602, 10.052, 20.228], [9.513, 5.491, 15.996], [8.786, 8.102, 16.812], [6.471, 0.494, 14.044], [0.812, 7.995, 15.937], [3.932, 8.294, 21.32], [1.347, 6.544, 20.232], [8.036, 10.05, 21.756], [9.316, 7.302, 15.124], [-0.027, 6.552, 21.704], [6.599, 3.051, 20.235], [6.449, 1.674, 15.726], [8.554, 0.536, 14.08], [4.389, 0.959, 14.305], [5.808, 9.277, 14.912], [3.651, 5.95, 17.807], [9.564, 8.663, 13.678], [4.109, 10.644, 17.255], [1.292, 2.908, 18.128], [8.035, 3.05, 21.764], [5.223, 6.548, 21.696], [-0.025, 3.047, 21.707], [2.463, 4.796, 19.947], [2.954, 3.205, 13.803], [8.376, 4.201, 14.54], [10.223, 8.096, 10.401], [2.503, 1.094, 12.497], [9.056, 1.023, 18.35], [5.964, 8.059, 10.674], [1.604, 4.63, 14.019], [4.571, 7.668, 18.08], [0.428, 0.482, 13.49], [6.18, 2.947, 13.492], [7.28, 8.359, 17.853], [4.018, 7.911, 16.142], [2.718, 1.095, 9.538]]}, "run_times": ["melt and quench of 2 cells with the learned potential PET-MAD, 64 runs (157 atoms): 1,968 to 5,883 s each on 4 vCPUs (AMD EPYC, Intel Xeon).", "r²SCAN relaxation, 127 runs (157 atoms): 94 to 970 s each on 16 vCPUs (AMD EPYC, Intel Xeon).", "HSE06 single point, 4 runs (157 atoms): 369 to 795 s each on 16 vCPUs (AMD EPYC, Intel Xeon)."]}